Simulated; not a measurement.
{"step": "SiH* → H* + Si*", "face": "ScSi(010)", "about": "Part of a network of reactions for the thermal atomic layer deposition of ScSi on itself. The slab was cut from the crystal at rev-vdW-DF2's lattice (a = 3.975, b = 9.870, c = 3.658 Å), and is 7.6 Å thick, with its lowest 50% of atoms held and Sc and Si outermost. In rev-vdW-DF2 it had the lowest surface energy of 26 endings of 9 low-index faces that aren't polar, each in its smallest cell, at chemical potentials midway between those of the film's equilibria with its two neighbouring solids. In rev-vdW-DF2's tests of this slab with Cl, CO and an adatom, a finer k-mesh than the energies' moved an energy of adsorption by up to 0.01 eV (0.6%), a wider cell (where the site was the same) by 0.007 eV (0.3%), and more held layers by 0.02 eV (1.1%), where the percentages are of those energies' mean size. Its low work function can bring the program's warning of density in the vacuum, but 7.5 Å more vacuum moved the energies of HN(CH₃)₂, CH₃ and Br by at most 0.001 eV (0.1% of their binding).", "method": "Plane-wave PAW DFT in our DFT code. rev-vdW-DF2 made the structures and vibrations, from starts that learned potentials proposed, and r²SCAN+rVV10, optB88-vdW and RPBE are single points on those structures. optB88-vdW is close kin to rev-vdW-DF2, so their agreement shows little, and RPBE has no dispersion, so it binds large fragments too weakly. A star marks what is adsorbed. Each fragment is alone in its cell on a clean face, where a film that grows is crowded and rough. Energies are electronic, with no zero-point energy unless they say so. The slab is Sc32Si32, with its lowest 32 atoms held, in a cell of 1.16 nm² by 22.5 Å, with a dipole correction. Its k-mesh is 2×2 shifted for structures and 3×3 for energies, which are extrapolated from a Gaussian smearing of 0.2 eV. Each energy had a search for lower electronic states. rev-vdW-DF2's also tested for a magnet, and the other methods have spin only where it found one. Wavenumbers are with the slab held still, so by the reduced mass the stretch of a bond to one of its atoms is too low, by up to about half where that atom is much the lighter. Reactants and products are each at their lowest found, and apart, from runs that aren't among those timed here. Atoms count as bonded within 1.22 times the sum of their covalent radii plus 0.1 Å, and hollows of different stacking aren't told apart.", "search": "The learned potential PET-MAD began 18 scans and 40 guesses with the bonds half made, and refined the lowest, which it also tried at 24 other places. Another learned potential climbed from 32 copies of the lowest tops. DFT tried 2 of the lowest paths, and a lower one may exist. Moves between sites and conformers are taken to be faster than the step. One calculator jumped between all these structures, which is the likely cause of any warning on its trajectory's energy.", "known_errors": ["Against 15 barriers of small molecules on Ru, Rh, Ir and NiAl, derived from measurements (three are those of functionals that match molecular beams, one of them RPBE), the mean absolute error was 0.41 eV (46% of the mean size) in rev-vdW-DF2, 0.50 (55%) in r²SCAN+rVV10, 0.35 (39%) in optB88-vdW and 0.16 (18%) in RPBE. On average rev-vdW-DF2 put the 7 from the gas 0.56 eV (77%) too low, the 5 splittings on the surface 0.29 eV (31%) too low and the 3 recombinations 0.28 eV (22%) too high. In rev-vdW-DF2, 29 differences between them of over 0.2 eV (0.87 on average) were 58% off, and 86% had the right sign. So rev-vdW-DF2 missed our pass mark (0.2 eV and 25%, with differences under 50% off and 85% right in sign). RPBE met it. Trends between faces are barely tested. No measured case had a halogen, a precursor or a large ligand, or was on Mo or a silicide.", "A random 162 steps were searched again on PET-MAD alone, about three times as hard and from another seed. In rev-vdW-DF2 its top was over 0.1 eV lower (about 14% of a typical barrier) in 24, and that much higher in 11. Only 10 of the lower ones were converged saddles that lead to the products, and those were at most 0.5 eV lower.", "As a test of the program alone, VASP made r²SCAN+rVV10 single points on the same structures for 1099 steps of smaller fragments without spin. Its barriers differed from our DFT code's by a mean 0.004 eV (0.6% of their mean size), and by at most 0.03."], "outcome": "The top is a saddle that was converged on DFT's forces, with a negative curvature along its mode. DFT relaxations from its two sides gave the structures before and after it. Those could stop at 0.05 eV/Å, so either may be a shelf and no true minimum.", "top_above_the_reactants_eV": {"rev-vdW-DF2": 0.4, "r²SCAN+rVV10": 0.42, "optB88-vdW": 0.41, "RPBE": 0.41, "range": "0.02 eV, 5% of their mean size (0.02 eV without RPBE)"}, "reaction_energy_eV": {"rev-vdW-DF2": -0.17, "r²SCAN+rVV10": -0.24, "optB88-vdW": -0.21, "RPBE": -0.25, "range": "0.08 eV, 37% of their mean size (0.07 eV without RPBE)", "signs": "agree"}, "rates": {"about": "By transition-state theory, at kT/h over the highest in free energy of the top and the two sides, with no tunnelling, diffusion or count of equivalent paths. Where two fragments meet, a constant is per site, and is to be multiplied by both coverages. The adsorbate's atoms vibrate harmonically on a rigid slab, with imaginary modes and those under 50 cm⁻¹ raised to that, which understates the entropy of what is loosely bound.", "°C": [200, 300, 400], "forward": {"rev-vdW-DF2_zero_point_change_to_the_top_eV": -0.04, "rev-vdW-DF2_prefactor_over_the_top_at_300_°C_per_s": "7.7e+12", "log10_rate_constant_per_s": {"rev-vdW-DF2": [9.0, 9.7, 10.2], "r²SCAN+rVV10": [8.8, 9.5, 10.1], "optB88-vdW": [8.9, 9.6, 10.1], "RPBE": [8.9, 9.6, 10.2], "range": [0.2, 0.2, 0.1], "range_without_RPBE": [0.2, 0.2, 0.1]}}, "backward": {"rev-vdW-DF2_zero_point_change_to_the_top_eV": -0.03, "rev-vdW-DF2_prefactor_over_the_top_at_300_°C_per_s": "9.1e+12", "log10_rate_constant_per_s": {"rev-vdW-DF2": [7.2, 8.2, 8.9], "r²SCAN+rVV10": [6.2, 7.4, 8.3], "optB88-vdW": [6.6, 7.7, 8.6], "RPBE": [6.2, 7.4, 8.3], "range": [1.0, 0.8, 0.6], "range_without_RPBE": [1.0, 0.8, 0.6]}}}, "in_rev-vdW-DF2": {"apart": {"SiH*": "Si to 4 Sc and 1 Si", "H*": "H to 2 Sc", "Si*": "Si to 4 Sc and 1 Si"}, "along_the_path": {"before": {"eV_against_the_top_on_the_structures_mesh": -0.33, "parting_Si1–H2_Å": 1.62, "bonded": "Si to 4 Sc and 1 Si"}, "top": {"eV_against_the_top_on_the_structures_mesh": 0.0, "parting_Si1–H2_Å": 2.4, "bonded": "Si to 4 Sc and 1 Si; H to 2 Sc"}, "after": {"eV_against_the_top_on_the_structures_mesh": 0.0, "parting_Si1–H2_Å": 2.57, "bonded": "Si to 4 Sc and 1 Si; H to 2 Sc and 1 Si"}}, "at_the_top": {"bonds_to_the_slab_Å": {"Si1–Si(s)": [2.3], "Si1–Sc(s)": [2.87, 2.87, 2.98, 2.98], "H2–Sc(s)": [2.04, 2.04]}, "bader_charge_e": -1.29, "bader_charges_e": {"Si1": -0.77, "H2": -0.52}, "work_function_eV": {"clean": 2.93, "with_it": 3.53}, "d_band_centre_of_the_bonded_atoms_when_clean_eV": 1.38, "largest_move_of_a_slab_atom_Å": 0.36, "wavenumbers_cm-1": "386i 147 188 324 733 1189", "structure_Å": "Si1 0.00 0.00 1.53; H2 -1.56 -1.70 0.87; Si(s) -0.07 -0.07 -0.77; Sc(s) -0.32 2.47 0.11; Sc(s) -2.63 -0.12 0.12; Sc(s) 0.10 -2.63 0.12; Sc(s) 2.49 -0.11 0.11"}}, "run_times": ["a search for a fragment's poses with the learned potential PET-MAD (66 atoms): 77 s on 16 vCPUs (Intel Xeon).", "a search for a step's saddles with the learned potential PET-MAD (66 atoms): 497 s on 16 vCPUs (AMD EPYC).", "rev-vdW-DF2 search for a saddle and its ends in our DFT code, with the learned potential PET-MAD choosing the steps (66 atoms): 396 s on 16 vCPUs (AMD EPYC).", "rev-vdW-DF2 relaxation of a slab in our DFT code (64 atoms): 66 s on 16 vCPUs (Intel Xeon).", "rev-vdW-DF2 single point on a slab in our DFT code, with a search for lower electronic states, 3 runs (64 to 66 atoms): 38 to 219 s each on 16 vCPUs (AMD EPYC, Intel Xeon).", "r²SCAN+rVV10 single point on a slab in our DFT code, with a search for lower electronic states, 2 runs (64 to 66 atoms): 101 to 267 s each on 16 vCPUs (Intel Xeon).", "optB88-vdW single point on a slab in our DFT code, with a search for lower electronic states, 2 runs (64 to 66 atoms): 47 to 127 s each on 16 vCPUs (AMD EPYC, Intel Xeon).", "RPBE single point on a slab in our DFT code, with a search for lower electronic states, 2 runs (64 to 66 atoms): 18 to 60 s each on 16 vCPUs (AMD EPYC, Intel Xeon).", "searches for saddles and their ends with a learned potential, and not DFT (66 atoms): 18 s on one shared H100.", "rev-vdW-DF2 force constants of an adsorbate by finite differences in our DFT code (66 atoms): 123 s on 16 vCPUs (AMD EPYC)."]}